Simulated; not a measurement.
{"title": "The residual resistivity of Al3Nb (D022) with vacancies on sites of Nb, 12.0 for each 100 of all its sites, which is 48% of its Nb sites", "composition, at.%": {"Al": 85.2, "Nb": 14.8}, "the perfect crystal": "Al3Nb (D022), I4/mmm (139)", "series": ["The residual resistivity of Al3Nb (D022) with vacancies on sites of Nb", "The residual resistivity of Al3Nb (D022) with defects, about 12 for each 100 of all the crystal's sites", "The residual resistivity of aluminides with vacancies on sites of the other element, about 12 for each 100 of all the crystal's sites"], "method": "The Kubo–Greenwood formula, summed by our own script on the levels and velocities of plane-wave PAW DFT in VASP 6.6.1, in r²SCAN, PBEsol and LDA, all on structures that PBEsol relaxed at 400 eV on 2×2×2 k-points. Each method has one self-consistent run on each cell, on 8 other inequivalent k-points, at 400 eV, with a Gaussian smearing of 0.1 eV and the PBE PAW datasets Al and Nb_pv. The runs have no spin, and no moments were tried. A periodic cell conducts perfectly by itself, so each one's conductivity, as a mean over directions, was summed with an added scattering rate η of 0.1 to 0.5 eV (a Lorentzian's half width), and fitted to 1/(ρ + aη) + cη. The result is the cells' mean ρ, and the extrapolation is our own. The atoms are at rest, so it leaves out phonons, as well as grain boundaries, surfaces, spin–orbit coupling and localisation beyond the cell.", "structures found by": "Three supercells of different shapes each had 144 Al and 48 Nb sites. In each, 23 random Nb atoms were taken out. Each cell was shaken and relaxed on the learned potential PET-MAD, and PBEsol then relaxed its atoms and its cell. The disorder is frozen in, and wasn't annealed. We didn't calculate whether the crystal would hold so much, or would hold it in this form, so a real film may instead have other defects, clusters or a second phase.", "our tests": "We compared about 680 of our results with about 3 defects for each 100 sites, in PBEsol, with the dilute limit by another method and program, which they needn't match exactly. In hosts with ample carriers, about 530 defects with no spin gave a median of 0.99 times that limit, with four fifths between 0.78 and 1.22 times, and all between 0.3 and 2.5. Another 70 weak scatterers, whose limit is under 5 µΩ·cm, gave 0.8 to 2.3 times, and 34 that were run with spin 0.2 to 1.9. In semimetals and other hosts with few carriers, 46 gave 0.1 to 3.3 times. That leaves out the cases that we call unresolved and ten whose guests lay in another place, and no larger amount was compared. The functionals share these errors, so their spread is no bound on them.", "lab check": "This method narrowly passed its lab check on crystals. r²SCAN (or PBEsol, for three with moments) was off by a factor of 1.32 on average, where our limit for passing is 1.35, against the measured residual resistivities of 21 crystals with 2 to 26% of vacancies or solutes. It gave 0.6 to 1.3 times the measured value, but 3.5 times for one nitride whose perfect crystal is unstable. It put in the right order all ten pairs that differ only in amount, and whose measured values differ by over 20%. None had interstitials or exchanged atoms, and none was of NiAl, TiN, Ru, Mo, Rh or Ir.", "doubts": ["Some of these results are doubtful; see the notes after them."], "results": {"r²SCAN": {"the residual resistivity, in µΩ·cm": 176, "the same from each cell alone, µΩ·cm": [214, 159, 154], "the same from η of 0.2 to 0.6 eV, µΩ·cm": 179, "the same for the perfect crystal, which should give zero, µΩ·cm": 36.5, "states at the Fermi level, per eV and atom": 0.34, "the perfect crystal's states there": 0.14}, "PBEsol": {"the residual resistivity, in µΩ·cm": 171, "the same from each cell alone, µΩ·cm": [210, 155, 149], "the same from η of 0.2 to 0.6 eV, µΩ·cm": 174, "the same for the perfect crystal, which should give zero, µΩ·cm": 58.0, "states at the Fermi level, per eV and atom": 0.37, "the perfect crystal's states there": 0.15}, "LDA": {"the residual resistivity, in µΩ·cm": 171, "the same from each cell alone, µΩ·cm": [208, 154, 150], "the same from η of 0.2 to 0.6 eV, µΩ·cm": 173, "the same for the perfect crystal, which should give zero, µΩ·cm": 56.7, "states at the Fermi level, per eV and atom": 0.38, "the perfect crystal's states there": 0.15}}, "the methods' range, as % of their mean": 3, "the resistivity over the number of defects for each 100 of all the sites, µΩ·cm": {"r²SCAN": 15, "PBEsol": 14, "LDA": 14}, "each element's rough share of the states at the Fermi level within the atoms' spheres, in r²SCAN, %": {"Al": 40, "Nb": 60}, "the relaxed cells, in PBEsol": {"density, g/cm³": 3.52, "the perfect crystal's density, g/cm³": 4.6, "swelling over the perfect crystal with as many sites, % by volume (unsure by 0.5 points or more)": -2.6, "the largest principal strain of any cell against the perfect crystal, at equal volumes, % (unsure by up to 2 points)": 6.9, "rms move of the atoms from their sites, Å": 0.16, "shortest and typical distance from an atom of the first element to the nearest of the second, Å": {"Nb–Nb": [3.55, 3.74], "Nb–Al": [2.64, 2.69], "Al–Al": [2.5, 2.68]}}, "the first cell": {"vectors, Å": [[-8.022, 7.043, -8.572], [3.997, 10.562, 8.58], [11.999, 3.503, -8.559]], "atoms, Å": [["Al", 4.0, 10.2, -12.8], ["Al", -5.82, 6.7, -6.2], ["Al", 4.03, 12.07, -14.93], ["Al", -1.94, 8.88, -8.51], ["Al", -0.1, 8.85, -10.55], ["Al", 5.88, 3.58, -2.24], ["Al", -3.93, 6.89, -4.19], ["Al", -1.94, 6.93, -6.37], ["Al", -4.08, 8.67, -6.4], ["Al", 10.01, 8.85, -8.56], ["Al", 0.05, 5.16, -2.14], ["Al", -1.85, 7.06, -2.22], ["Al", 0.02, 7.25, -4.32], ["Al", 1.92, 7.02, -6.39], ["Al", -0.02, 8.94, -6.5], ["Al", 1.89, 8.93, -8.49], ["Al", 3.96, 8.68, -10.5], ["Al", 2.02, 10.46, -10.76], ["Al", 4.1, 14.15, -12.86], ["Al", -6.01, 10.48, -6.42], ["Al", 12.02, 8.76, -6.51], ["Al", 2.0, 5.3, -0.01], ["Al", 3.87, 5.3, -2.16], ["Al", 1.96, 7.11, -2.19], ["Al", 3.89, 7.22, -4.23], ["Al", 5.97, 6.95, -6.29], ["Al", 3.97, 8.86, -6.36], ["Al", 6.12, 8.9, -8.43], ["Al", 8.1, 8.71, -10.63], ["Al", 5.94, 10.44, -10.71], ["Al", -4.03, 10.53, -4.25], ["Al", -2.18, 10.5, -6.29], ["Al", 4.01, 5.4, 2.08], ["Al", -2.04, 12.24, -8.61], ["Al", -0.06, 12.26, -10.61], ["Al", 5.94, 7.18, -2.2], ["Al", 7.85, 7.03, -4.22], ["Al", 10.08, 6.92, -6.44], ["Al", 8.07, 8.75, -6.39], ["Al", 1.91, 12.36, -8.61], ["Al", 3.96, 12.33, -10.7], ["Al", 9.85, 7.07, -2.2], ["Al", 9.84, 12.33, -8.61], ["Al", 0.03, 8.94, -2.12], ["Al", -2.04, 10.58, -2.26], ["Al", -0.03, 10.62, -4.32], ["Al", 2.0, 10.78, -6.33], ["Al", -0.26, 12.36, -6.49], ["Al", 12.18, 10.42, -4.29], ["Al", 1.98, 7.19, 2.06], ["Al", -0.02, 8.95, 2.1], ["Al", 2.03, 9.19, -0.08], ["Al", 3.88, 9.13, -2.15], ["Al", 1.77, 10.93, -2.23], ["Al", 3.71, 10.88, -4.32], ["Al", 5.93, 10.71, -6.21], ["Al", 3.98, 12.66, -6.89], ["Al", 6.14, 12.45, -8.6], ["Al", 7.96, 12.21, -10.65], ["Al", 6.07, 14.11, -10.89], ["Al", 6.03, 15.53, -8.58], ["Al", -4.01, 12.45, -2.2], ["Al", 13.93, 10.64, -2.15], ["Al", 3.86, 7.24, 4.19], ["Al", 5.91, 7.35, 2.09], ["Al", 3.84, 9.17, 2.05], ["Al", 5.94, 9.21, -0.18], ["Al", 8.02, 9.05, -2.12], ["Al", 5.93, 10.73, -2.8], ["Al", 8.05, 10.61, -4.42], ["Al", 10.17, 10.59, -6.41], ["Al", 8.15, 12.27, -6.52], ["Al", -0.08, 14.24, -4.39], ["Al", 1.8, 14.07, -6.41], ["Al", 8.03, 9.11, 1.91], ["Al", 9.99, 8.86, -0.04], ["Al", 3.97, 15.66, -10.54], ["Al", 10.26, 10.56, -2.23], ["Al", -2.24, 12.48, -0.01], ["Al", -0.33, 12.63, -2.11], ["Al", -2.24, 14.47, -2.39], ["Al", 11.85, 14.53, -4.31], ["Al", 1.75, 10.9, 2.14], ["Al", -0.22, 12.74, 1.87], ["Al", 1.7, 12.74, -0.07], ["Al", 4.04, 12.18, -1.41], ["Al", 2.11, 13.61, -2.63], ["Al", 4.16, 13.65, -4.34], ["Al", 6.15, 13.91, -6.23], ["Al", 4.11, 15.63, -6.45], ["Al", 13.85, 12.73, -0.02], ["Al", 3.77, 9.11, 6.44], ["Al", 13.89, 14.41, -2.51], ["Al", 3.83, 10.9, 4.19], ["Al", 5.98, 10.66, 2.74], ["Al", 4.03, 12.05, 1.35], ["Al", 6.37, 11.82, 0.04], ["Al", 8.17, 12.12, -2.13], ["Al", 6.08, 13.79, -2.17], ["Al", 8.1, 14.12, -4.33], ["Al", 9.99, 14.23, -6.42], ["Al", 7.93, 15.98, -6.4], ["Al", -1.88, 15.64, 0.05], ["Al", 0.25, 15.46, -1.9], ["Al", -1.83, 17.29, -2.37], ["Al", 0.09, 17.37, -4.18], ["Al", 2.26, 17.47, -6.35], ["Al", 8.22, 12.09, 2.16], ["Al", 10.03, 12.24, 0.01], ["Al", 12.02, 12.52, -2.18], ["Al", 9.86, 14.13, -2.19], ["Al", 4.18, 17.76, -4.23], ["Al", 5.93, 17.7, -6.48], ["Al", 11.88, 12.44, 2.06], ["Al", 12.0, 17.35, -4.11], ["Al", 2.19, 13.63, 2.54], ["Al", -3.76, 4.95, -6.41], ["Al", 2.17, 15.41, 0.11], ["Al", 4.03, 15.62, -2.13], ["Al", 2.08, 17.43, -2.05], ["Al", 10.02, 4.92, -8.5], ["Al", 0.14, 1.4, -1.85], ["Al", -1.93, 3.31, -2.04], ["Al", 0.14, 3.08, -4.17], ["Al", 6.02, 13.7, 2.2], ["Al", 0.04, 5.11, -6.32], ["Al", 5.86, 15.54, 0.07], ["Al", 7.85, 15.86, -2.09], ["Al", 1.88, 7.0, -10.58], ["Al", 7.76, 17.86, -4.28], ["Al", 9.77, 17.89, -5.99], ["Al", 7.95, 19.63, -6.84], ["Al", -6.02, 8.4, -8.48], ["Al", -3.91, 8.61, -10.64], ["Al", 2.04, 3.34, -2.09], ["Al", 3.9, 3.32, -4.24], ["Al", 5.89, 3.61, -6.2], ["Al", 3.81, 5.21, -6.37], ["Al", 6.04, 5.12, -8.43], ["Al", 11.89, 15.71, -1.79], ["Al", 6.0, 6.99, -10.71], ["Al", -0.07, 10.56, -12.75], ["Al", 1.94, 10.33, -14.58], ["Al", 8.06, 5.19, -6.41], ["Nb", 2.01, 19.27, -4.22], ["Nb", -3.82, 6.83, -8.48], ["Nb", -1.85, 5.1, -4.22], ["Nb", -0.03, 6.93, -8.5], ["Nb", 0.07, 3.34, 0.04], ["Nb", 1.92, 5.17, -4.26], ["Nb", 3.94, 7.0, -8.45], ["Nb", -4.1, 10.48, -8.54], ["Nb", 8.05, 6.99, -8.49], ["Nb", 2.02, 12.28, -12.79], ["Nb", 0.04, 7.12, -0.05], ["Nb", 4.02, 10.58, -8.54], ["Nb", 5.96, 12.18, -12.82], ["Nb", 3.97, 7.23, -0.07], ["Nb", 7.85, 7.17, -0.01], ["Nb", 10.05, 8.79, -4.32], ["Nb", -2.14, 12.49, -4.34], ["Nb", -0.18, 10.75, -0.05], ["Nb", 1.84, 8.99, 4.21], ["Nb", 10.14, 12.37, -4.31], ["Nb", 4.11, 17.6, -8.59], ["Nb", 2.22, 15.7, -4.27], ["Nb", 5.95, 15.78, -4.25], ["Nb", 7.75, 17.71, -8.65], ["Nb", 8.01, 13.95, 0.02]]}, "notes_on_the_results": {"doubts": ["The perfect crystal should give zero, but gives 37 µΩ·cm in r²SCAN, 58 µΩ·cm in PBEsol and 57 µΩ·cm in LDA, as the fit can take low transitions between a crystal's own bands for scattering. So the method may not resolve this value, which could be much too high.", "The perfect crystal has few or slow carriers, which so few k-points sample poorly, so with few or weak defects the value may be off severalfold.", "A cell changed its shape by 7%, which a film's surroundings might not allow."]}, "run_times": ["relaxations with the learned potential PET-MAD, and not DFT, 4 runs (169 to 192 atoms): 24 to 44 s each on 4 vCPUs (Intel Xeon).", "PBEsol relaxation, in VASP, 4 runs (169 to 192 atoms): 387 to 1,029 s each on 32 vCPUs (AMD EPYC, Intel Xeon).", "r²SCAN single point with optical matrix elements, in VASP, 6 runs (169 to 192 atoms): 1,065 to 1,474 s each on 32 vCPUs (AMD EPYC, Intel Xeon).", "PBEsol single point with optical matrix elements, in VASP, 6 runs (169 to 192 atoms): 609 to 966 s each on 32 vCPUs (AMD EPYC, Intel Xeon).", "LDA single point with optical matrix elements, in VASP, 6 runs (169 to 192 atoms): 594 to 1,693 s each on 32 vCPUs (AMD EPYC, Intel Xeon)."]}